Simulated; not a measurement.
{"material": "amorphous Al₀.₆Zr₀.₄O₁.₄₆N₀.₁₆ on InAs", "family": "amorphous insulators on silicon, germanium and other cubic channels", "design": {"channel": "InAs", "host": "Al", "guest": "Zr", "share": 0.4, "nitrogen": 0.1}, "what": "one periodic stack of amorphous Al₀.₆Zr₀.₄O₁.₄₆N₀.₁₆ and InAs(001), with two interfaces", "formula": "Al39In48Zr26As40N11O106", "method": "A stack is periodic, with two abrupt interfaces on InAs(001), and has no native oxide, interlayer, hydrogen or fixed charge. Both of the channel's faces end in In. The insulator has just enough extra anions to take the electrons of the faces' cut bonds. The insulator was melted and quenched between the faces by the learned potential PET-MAD, with every mass set to 25 u, under restraints that keep the channel whole, its back bonds free of anions, the anions apart and the film unpolarised. Then r²SCAN relaxed it for up to about eight steps at one k-point, with the channel's inner planes held, and lined up the two sides by the potentials at their atoms. The insulator's edges are medians over 6 cells of the glass alone, which PET-MAD quenched and r²SCAN relaxed. They are from PBE0 with 1/ε∞ of exact exchange, in one snapshot of PET-MAD's zero-point and 300 K vibrations. The channel's edges are HSE06's at r²SCAN's lattice, with the valence edge raised as spin–orbit coupling raises r²SCAN's. The code is our DFT code, but for the channel's lattice and spin–orbit shift and the glass's ε∞, which are VASP's.", "check_against_measurements": {"summary": "This method failed its check, against internal photoemission from one group on 12 channels and photoemission from seven groups on silicon. Between channels, a change in the insulator's conduction edge over the channel's valence edge was 0.68 eV off (root mean square), where 0.5 was allowed and predicting no change gives 0.70. A change of insulator was 0.69 eV off for electrons, against 0.64, and 0.87 for holes, against 0.92. Without silica, both were about twice as far off as predicting no change. Against internal photoemission, the conduction edges of insulators other than silica lay 0.5 eV too low on silicon, on average, and 0.5 eV too high on germanium. Barriers for holes were 0.7 eV too high on average, and Al₂O₃'s and HfO₂'s on silicon 0.9 to 2.3 eV too high. Nine of the alloy channels weren't compared, SiGe among them. The channel's gap, which the barrier for electrons subtracts, is unchecked, as are the density, the permittivity and the bonds.", "properties": {}}, "caveats": ["The potential feels no long-range field, and it sets where the ions near the interface end up, and so the interface's dipole. Melting eight pairs again in r²SCAN moved their mean barriers by up to 0.7 eV, and the standard errors leave that out.", "A stack has a gap if r²SCAN gives it over 0.3 eV at its one k-point. The others are averaged in, and the mean is unsound if they are the majority.", "By our own rule, a cell is partly crystallised if its cations' strongest Bragg peak is over half a perfect crystal's. Glassy ones have 0.15 to 0.4 of it, and some lie between.", "The hybrid's gaps of these glasses can miss those of real films by about 2 eV either way. Silica's is 9.9 eV against a measured 8.9 (Afanas'ev and Stesmans, 2000)."], "against_photoemission": "This very pair wasn't compared. In the check's Al₂O₃ on InAs, the insulator's conduction edge over the channel's valence edge is 0.26 eV above one group's measured value, and the barrier for holes is 0.80 eV above what follows from that group's gap of the insulator. Nitrogen moves the valence edge, and this design may miss by another amount.", "this_stack": {"electron_barrier_ev": 2.899, "hole_barrier_ev": 2.62, "r2scan_gap_at_one_k_point_ev": 1.186}, "mean_of_all_stacks": {"electron_barrier_ev": 3.157, "hole_barrier_ev": 2.363, "percent_with_a_gap": 100.0}, "partly_crystallised": false, "strongest_bragg_peak_of_the_cations": 0.218, "mean_atom_of_the_channel_faces": {"bonds_to_insulator_anions": 2.25, "bonds_to_insulator_cations": 0.25, "bonds_along_the_face": 0.0, "share_with_under_four_bonds": 0.0}, "largest_force_left_ev_angstrom": 0.217, "quench_ps": 14.1, "structure_from_learned_potential": {"lattice_angstrom": [[12.219, 0.0, 0.0], [0.0, 12.219, 0.0], [0.0, 0.0, 32.887]], "sites_fractional": [["In", 0.0277, 0.9897, 0.4529], ["In", 0.2765, 0.2907, 0.4564], ["In", 0.9992, 0.5377, 0.456], ["In", 0.2446, 0.7166, 0.4724], ["In", 0.5107, 0.0265, 0.475], ["In", 0.7485, 0.2076, 0.4851], ["In", 0.5129, 0.4734, 0.4667], ["In", 0.7227, 0.751, 0.461], ["As", 0.1234, 0.3966, 0.4146], ["As", 0.3819, 0.1346, 0.4179], ["As", 0.1524, 0.8588, 0.4136], ["As", 0.3899, 0.621, 0.4246], ["As", 0.6518, 0.36, 0.4225], ["As", 0.8805, 0.1275, 0.4236], ["As", 0.6169, 0.8954, 0.4191], ["As", 0.8603, 0.6432, 0.412], ["In", 0.001, 0.2536, 0.3724], ["In", 0.2588, 0.0076, 0.3717], ["In", 0.0055, 0.7566, 0.3698], ["In", 0.2605, 0.5109, 0.3704], ["In", 0.5094, 0.2574, 0.3729], ["In", 0.7556, 0.0057, 0.3723], ["In", 0.5029, 0.7554, 0.3727], ["In", 0.7471, 0.4962, 0.3713], ["As", 0.125, 0.125, 0.3251], ["As", 0.375, 0.375, 0.3251], ["As", 0.125, 0.625, 0.3251], ["As", 0.375, 0.875, 0.3251], ["As", 0.625, 0.125, 0.3251], ["As", 0.875, 0.375, 0.3251], ["As", 0.625, 0.625, 0.3251], ["As", 0.875, 0.875, 0.3251], ["In", 0.0, 0.0, 0.2786], ["In", 0.25, 0.25, 0.2786], ["In", 0.0, 0.5, 0.2786], ["In", 0.25, 0.75, 0.2786], ["In", 0.5, 0.0, 0.2786], ["In", 0.75, 0.25, 0.2786], ["In", 0.5, 0.5, 0.2786], ["In", 0.75, 0.75, 0.2786], ["As", 0.125, 0.375, 0.2322], ["As", 0.375, 0.125, 0.2322], ["As", 0.125, 0.875, 0.2322], ["As", 0.375, 0.625, 0.2322], ["As", 0.625, 0.375, 0.2322], ["As", 0.875, 0.125, 0.2322], ["As", 0.625, 0.875, 0.2322], ["As", 0.875, 0.625, 0.2322], ["In", 0.0, 0.25, 0.1858], ["In", 0.25, 0.0, 0.1858], ["In", 0.0, 0.75, 0.1858], ["In", 0.25, 0.5, 0.1858], ["In", 0.5, 0.25, 0.1858], ["In", 0.75, 0.0, 0.1858], ["In", 0.5, 0.75, 0.1858], ["In", 0.75, 0.5, 0.1858], ["As", 0.125, 0.125, 0.1393], ["As", 0.375, 0.375, 0.1393], ["As", 0.125, 0.625, 0.1393], ["As", 0.375, 0.875, 0.1393], ["As", 0.625, 0.125, 0.1393], ["As", 0.875, 0.375, 0.1393], ["As", 0.625, 0.625, 0.1393], ["As", 0.875, 0.875, 0.1393], ["In", 0.0035, 0.0041, 0.0921], ["In", 0.2456, 0.2547, 0.0914], ["In", 0.0011, 0.4973, 0.0928], ["In", 0.2508, 0.7523, 0.0927], ["In", 0.5004, 0.0003, 0.0945], ["In", 0.7494, 0.2502, 0.0919], ["In", 0.4948, 0.5046, 0.091], ["In", 0.7518, 0.7447, 0.0946], ["As", 0.1246, 0.3873, 0.0404], ["As", 0.384, 0.1343, 0.0497], ["As", 0.1436, 0.8914, 0.0451], ["As", 0.3657, 0.6305, 0.0417], ["As", 0.6283, 0.3829, 0.0447], ["As", 0.8797, 0.1299, 0.0438], ["As", 0.6144, 0.8594, 0.0522], ["As", 0.8737, 0.6203, 0.0473], ["In", 0.9836, 0.2763, 0.9955], ["In", 0.2991, 0.9926, 0.9983], ["In", 0.0033, 0.7629, 0.0112], ["In", 0.2107, 0.5482, 0.9915], ["In", 0.4922, 0.271, 0.0005], ["In", 0.7676, 0.9659, 0.0145], ["In", 0.5012, 0.7429, 0.9934], ["In", 0.7612, 0.4928, 0.9957], ["Zr", 0.7903, 0.2719, 0.8368], ["N", 0.9355, 0.8229, 0.7267], ["Al", 0.4178, 0.1264, 0.6656], ["Zr", 0.9555, 0.9597, 0.7816], ["O", 0.6561, 0.3732, 0.8306], ["O", 0.6352, 0.3646, 0.6002], ["Zr", 0.5163, 0.0838, 0.8504], ["O", 0.0001, 0.8765, 0.639], ["Zr", 0.9556, 0.0211, 0.5527], ["Al", 0.8607, 0.8643, 0.6255], ["Al", 0.8991, 0.375, 0.6565], ["O", 0.7977, 0.6527, 0.7198], ["O", 0.2968, 0.7562, 0.8333], ["O", 0.9653, 0.0972, 0.6098], ["O", 0.2634, 0.5707, 0.5206], ["N", 0.2001, 0.8006, 0.5308], ["O", 0.1644, 0.3231, 0.5052], ["Zr", 0.4413, 0.9091, 0.6199], ["Zr", 0.1683, 0.4576, 0.5503], ["O", 0.3747, 0.7488, 0.621], ["O", 0.3651, 0.9484, 0.4877], ["O", 0.1399, 0.0699, 0.491], ["Al", 0.8183, 0.5872, 0.6293], ["Al", 0.7997, 0.7909, 0.6975], ["Zr", 0.6125, 0.6783, 0.7484], ["Al", 0.2049, 0.2712, 0.6503], ["Zr", 0.9735, 0.3775, 0.7665], ["Zr", 0.4471, 0.258, 0.7525], ["O", 0.4192, 0.0568, 0.897], ["O", 0.8597, 0.512, 0.7682], ["O", 0.9128, 0.5984, 0.9336], ["Al", 0.7715, 0.5047, 0.7175], ["Zr", 0.1006, 0.0214, 0.6353], ["O", 0.2971, 0.5997, 0.6833], ["O", 0.5393, 0.7326, 0.86], ["O", 0.0828, 0.1041, 0.8793], ["O", 0.4272, 0.8942, 0.9715], ["O", 0.5387, 0.2244, 0.6585], ["O", 0.0589, 0.2556, 0.7404], ["O", 0.0866, 0.0499, 0.771], ["Al", 0.0074, 0.2412, 0.5965], ["Al", 0.436, 0.7855, 0.8264], ["O", 0.2695, 0.1503, 0.5416], ["O", 0.7116, 0.5041, 0.9329], ["O", 0.8965, 0.0252, 0.8335], ["O", 0.7391, 0.7131, 0.885], ["Al", 0.5178, 0.3746, 0.8531], ["O", 0.2303, 0.4855, 0.843], ["O", 0.885, 0.2838, 0.8855], ["O", 0.4967, 0.4818, 0.8878], ["Al", 0.7385, 0.2668, 0.5872], ["O", 0.7074, 0.661, 0.8031], ["O", 0.1021, 0.6722, 0.9699], ["O", 0.4187, 0.3372, 0.4875], ["Zr", 0.0656, 0.272, 0.8777], ["O", 0.5357, 0.9873, 0.7457], ["O", 0.792, 0.3081, 0.5384], ["O", 0.3752, 0.9705, 0.573], ["O", 0.22, 0.4099, 0.6653], ["O", 0.6165, 0.9855, 0.8835], ["Al", 0.8408, 0.0362, 0.699], ["Al", 0.845, 0.6234, 0.5365], ["O", 0.4394, 0.7129, 0.5383], ["O", 0.7144, 0.5281, 0.6628], ["O", 0.9158, 0.5066, 0.5107], ["O", 0.5906, 0.5995, 0.5952], ["O", 0.9386, 0.514, 0.6467], ["O", 0.6153, 0.9016, 0.5173], ["O", 0.0611, 0.873, 0.8342], ["Al", 0.5762, 0.5536, 0.647], ["Al", 0.1843, 0.6144, 0.7322], ["O", 0.4775, 0.6004, 0.9516], ["Al", 0.5141, 0.2871, 0.5244], ["Zr", 0.6831, 0.0088, 0.5549], ["O", 0.8326, 0.4844, 0.8526], ["O", 0.128, 0.7119, 0.7678], ["Zr", 0.2582, 0.9732, 0.5293], ["O", 0.9569, 0.7993, 0.9104], ["Zr", 0.7903, 0.8203, 0.9321], ["O", 0.2695, 0.2721, 0.7759], ["Al", 0.6742, 0.7647, 0.8406], ["O", 0.4393, 0.1323, 0.7962], ["O", 0.2919, 0.5649, 0.7608], ["O", 0.7234, 0.8861, 0.8228], ["N", 0.0878, 0.6702, 0.6901], ["N", 0.5947, 0.1546, 0.5126], ["O", 0.0528, 0.4324, 0.9017], ["O", 0.0271, 0.3023, 0.6549], ["Zr", 0.5867, 0.7505, 0.5516], ["O", 0.3445, 0.2324, 0.6359], ["O", 0.0621, 0.972, 0.9397], ["Zr", 0.3587, 0.2149, 0.9172], ["Al", 0.047, 0.8159, 0.6869], ["Zr", 0.9655, 0.6582, 0.7488], ["O", 0.7955, 0.9259, 0.6689], ["N", 0.4634, 0.3936, 0.8009], ["Al", 0.0275, 0.2029, 0.6937], ["Al", 0.1218, 0.0974, 0.9332], ["N", 0.8371, 0.367, 0.7063], ["O", 0.8293, 0.2699, 0.7775], ["Al", 0.6035, 0.4073, 0.7808], ["O", 0.1531, 0.2009, 0.607], ["Al", 0.352, 0.4615, 0.6806], ["O", 0.5234, 0.1352, 0.9629], ["Al", 0.1717, 0.5113, 0.8899], ["Al", 0.7538, 0.2562, 0.7299], ["O", 0.9471, 0.6721, 0.8096], ["Al", 0.7538, 0.9987, 0.8536], ["O", 0.1593, 0.9076, 0.6855], ["Zr", 0.2868, 0.6877, 0.5651], ["N", 0.1693, 0.5887, 0.5954], ["Al", 0.6392, 0.1205, 0.6538], ["O", 0.0551, 0.2214, 0.9436], ["Al", 0.8308, 0.5857, 0.8158], ["O", 0.7421, 0.1467, 0.6917], ["Zr", 0.1121, 0.5461, 0.6492], ["Zr", 0.9914, 0.9526, 0.8844], ["O", 0.5815, 0.4257, 0.5255], ["O", 0.41, 0.8398, 0.6924], ["O", 0.8709, 0.381, 0.9697], ["Zr", 0.2038, 0.1425, 0.7487], ["Al", 0.0467, 0.7712, 0.521], ["O", 0.4665, 0.4508, 0.6445], ["O", 0.9722, 0.077, 0.6852], ["O", 0.811, 0.0711, 0.5239], ["O", 0.1671, 0.1606, 0.685], ["Al", 0.4241, 0.9975, 0.7757], ["Zr", 0.5386, 0.9923, 0.9395], ["O", 0.2661, 0.372, 0.5807], ["Al", 0.0253, 0.6798, 0.9236], ["Al", 0.2942, 0.9341, 0.699], ["Al", 0.3945, 0.7026, 0.672], ["O", 0.6549, 0.8115, 0.7123], ["O", 0.5921, 0.8743, 0.5942], ["O", 0.0085, 0.1822, 0.5436], ["Zr", 0.6063, 0.6183, 0.9105], ["Zr", 0.3005, 0.4363, 0.7932], ["O", 0.0204, 0.3823, 0.5723], ["O", 0.4472, 0.9317, 0.8223], ["O", 0.8266, 0.9571, 0.8992], ["O", 0.8649, 0.8388, 0.9875], ["Al", 0.5022, 0.3213, 0.6208], ["O", 0.5213, 0.6419, 0.6846], ["O", 0.824, 0.93, 0.5804], ["O", 0.3203, 0.0129, 0.6538], ["O", 0.4942, 0.7342, 0.779], ["N", 0.4039, 0.343, 0.954], ["O", 0.2318, 0.2746, 0.8871], ["O", 0.8207, 0.7308, 0.6422], ["O", 0.8595, 0.3005, 0.6125], ["O", 0.8423, 0.0337, 0.7511], ["O", 0.2664, 0.5189, 0.9308], ["Zr", 0.8787, 0.4551, 0.911], ["N", 0.7112, 0.6758, 0.5169], ["Al", 0.1387, 0.189, 0.5212], ["O", 0.0183, 0.3277, 0.8206], ["O", 0.1189, 0.9811, 0.5772], ["O", 0.6895, 0.1357, 0.6025], ["Al", 0.4092, 0.4807, 0.9327], ["O", 0.6872, 0.9458, 0.9594], ["O", 0.2972, 0.9856, 0.749], ["Al", 0.6527, 0.4869, 0.5675], ["O", 0.9884, 0.9026, 0.5081], ["O", 0.4843, 0.2449, 0.8722], ["O", 0.6435, 0.5086, 0.746], ["O", 0.6189, 0.2873, 0.7491], ["Al", 0.8881, 0.4159, 0.5528], ["O", 0.3687, 0.1586, 0.7147], ["O", 0.6971, 0.1373, 0.8418], ["O", 0.0748, 0.677, 0.4799], ["O", 0.9453, 0.7145, 0.5509], ["Zr", 0.1411, 0.7324, 0.8285], ["Al", 0.3103, 0.2354, 0.5814], ["O", 0.072, 0.5077, 0.7445], ["O", 0.2569, 0.1039, 0.9519], ["O", 0.642, 0.7327, 0.954], ["O", 0.396, 0.3885, 0.7219], ["N", 0.5369, 0.0119, 0.66], ["O", 0.1131, 0.6448, 0.8829], ["Al", 0.5525, 0.9145, 0.7033], ["O", 0.4549, 0.2665, 0.573], ["N", 0.7998, 0.5257, 0.5774]]}, "structure_after_r2scan": {"lattice_angstrom": [[12.219, 0.0, 0.0], [0.0, 12.219, 0.0], [0.0, 0.0, 32.887]], "sites_fractional": [["In", 0.0249, 0.9701, 0.4521], ["In", 0.2709, 0.2831, 0.4579], ["In", 0.9922, 0.5214, 0.4546], ["In", 0.2462, 0.7176, 0.4687], ["In", 0.4938, 0.0177, 0.4705], ["In", 0.744, 0.1746, 0.487], ["In", 0.5151, 0.4612, 0.4686], ["In", 0.7086, 0.7498, 0.4686], ["As", 0.1223, 0.3873, 0.415], ["As", 0.3743, 0.1314, 0.4166], ["As", 0.1505, 0.8477, 0.4102], ["As", 0.3917, 0.6102, 0.4256], ["As", 0.6523, 0.3522, 0.4221], ["As", 0.8801, 0.1154, 0.4248], ["As", 0.6137, 0.888, 0.4197], ["As", 0.8518, 0.6415, 0.4161], ["In", 0.9974, 0.2481, 0.3728], ["In", 0.254, 0.003, 0.3709], ["In", 0.995, 0.7458, 0.3703], ["In", 0.2574, 0.507, 0.371], ["In", 0.5075, 0.256, 0.373], ["In", 0.7514, 0.0004, 0.3727], ["In", 0.4994, 0.7497, 0.3734], ["In", 0.7447, 0.4954, 0.3724], ["As", 0.125, 0.125, 0.3251], ["As", 0.375, 0.375, 0.3251], ["As", 0.125, 0.625, 0.3251], ["As", 0.375, 0.875, 0.3251], ["As", 0.625, 0.125, 0.3251], ["As", 0.875, 0.375, 0.3251], ["As", 0.625, 0.625, 0.3251], ["As", 0.875, 0.875, 0.3251], ["In", 0.0, 0.0, 0.2786], ["In", 0.25, 0.25, 0.2786], ["In", 0.0, 0.5, 0.2786], ["In", 0.25, 0.75, 0.2786], ["In", 0.5, 0.0, 0.2786], ["In", 0.75, 0.25, 0.2786], ["In", 0.5, 0.5, 0.2786], ["In", 0.75, 0.75, 0.2786], ["As", 0.125, 0.375, 0.2322], ["As", 0.375, 0.125, 0.2322], ["As", 0.125, 0.875, 0.2322], ["As", 0.375, 0.625, 0.2322], ["As", 0.625, 0.375, 0.2322], ["As", 0.875, 0.125, 0.2322], ["As", 0.625, 0.875, 0.2322], ["As", 0.875, 0.625, 0.2322], ["In", 0.0, 0.25, 0.1858], ["In", 0.25, 0.0, 0.1858], ["In", 0.0, 0.75, 0.1858], ["In", 0.25, 0.5, 0.1858], ["In", 0.5, 0.25, 0.1858], ["In", 0.75, 0.0, 0.1858], ["In", 0.5, 0.75, 0.1858], ["In", 0.75, 0.5, 0.1858], ["As", 0.125, 0.125, 0.1393], ["As", 0.375, 0.375, 0.1393], ["As", 0.125, 0.625, 0.1393], ["As", 0.375, 0.875, 0.1393], ["As", 0.625, 0.125, 0.1393], ["As", 0.875, 0.375, 0.1393], ["As", 0.625, 0.625, 0.1393], ["As", 0.875, 0.875, 0.1393], ["In", 0.0023, 0.0024, 0.0928], ["In", 0.2452, 0.2552, 0.0911], ["In", 0.9948, 0.5025, 0.0903], ["In", 0.2518, 0.7475, 0.0927], ["In", 0.5034, 0.9971, 0.0949], ["In", 0.7474, 0.2519, 0.092], ["In", 0.4985, 0.4993, 0.0907], ["In", 0.759, 0.7367, 0.0927], ["As", 0.1225, 0.3841, 0.0399], ["As", 0.3884, 0.1352, 0.0513], ["As", 0.1463, 0.8918, 0.0466], ["As", 0.3613, 0.6197, 0.042], ["As", 0.6295, 0.3808, 0.0428], ["As", 0.8736, 0.1231, 0.0451], ["As", 0.6091, 0.8485, 0.0532], ["As", 0.8899, 0.6361, 0.0414], ["In", 0.9819, 0.2644, 0.9977], ["In", 0.3038, 0.9892, 0.0028], ["In", 0.0268, 0.8192, 0.9881], ["In", 0.2045, 0.5457, 0.9901], ["In", 0.4925, 0.2644, 0.9989], ["In", 0.7575, 0.9612, 0.0162], ["In", 0.4938, 0.7311, 0.9941], ["In", 0.7728, 0.4958, 0.998], ["Zr", 0.7917, 0.2541, 0.8381], ["N", 0.9299, 0.7925, 0.7274], ["Al", 0.4105, 0.0935, 0.6653], ["Zr", 0.9528, 0.929, 0.7787], ["O", 0.6513, 0.348, 0.8303], ["O", 0.6359, 0.3343, 0.6012], ["Zr", 0.5138, 0.0634, 0.8504], ["O", 0.991, 0.843, 0.6398], ["Zr", 0.9459, 0.9818, 0.5504], ["Al", 0.8524, 0.8351, 0.6257], ["Al", 0.8966, 0.3475, 0.6576], ["O", 0.7912, 0.6246, 0.7207], ["O", 0.2955, 0.7281, 0.835], ["O", 0.9403, 0.0523, 0.6063], ["O", 0.2578, 0.5238, 0.526], ["N", 0.1973, 0.7688, 0.5303], ["O", 0.1627, 0.2917, 0.5079], ["Zr", 0.4327, 0.8783, 0.6202], ["Zr", 0.1559, 0.4215, 0.5547], ["O", 0.3727, 0.7166, 0.6196], ["O", 0.3588, 0.9241, 0.4875], ["O", 0.1402, 0.0405, 0.4913], ["Al", 0.8135, 0.5584, 0.6293], ["Al", 0.7934, 0.7629, 0.6979], ["Zr", 0.606, 0.6508, 0.749], ["Al", 0.1965, 0.248, 0.6445], ["Zr", 0.9607, 0.3451, 0.7669], ["Zr", 0.4423, 0.2301, 0.7525], ["O", 0.4125, 0.0375, 0.8963], ["O", 0.8487, 0.4827, 0.7699], ["O", 0.9178, 0.5678, 0.9367], ["Al", 0.7641, 0.4767, 0.7179], ["Zr", 0.0869, 0.9925, 0.6347], ["O", 0.294, 0.5689, 0.6802], ["O", 0.5366, 0.7084, 0.8607], ["O", 0.0715, 0.0739, 0.8837], ["O", 0.4215, 0.8831, 0.9736], ["O", 0.5315, 0.1928, 0.6573], ["O", 0.0518, 0.2257, 0.7433], ["O", 0.0848, 0.0146, 0.7673], ["Al", 0.9852, 0.1981, 0.5936], ["Al", 0.4336, 0.7606, 0.827], ["O", 0.2597, 0.1182, 0.5457], ["O", 0.7095, 0.4933, 0.9357], ["O", 0.8954, 0.9912, 0.8323], ["O", 0.7355, 0.6978, 0.8873], ["Al", 0.5149, 0.3537, 0.8539], ["O", 0.2211, 0.4563, 0.8417], ["O", 0.8736, 0.2604, 0.8912], ["O", 0.4955, 0.4632, 0.8883], ["Al", 0.7362, 0.2324, 0.5896], ["O", 0.6994, 0.6343, 0.8048], ["O", 0.1062, 0.6737, 0.9663], ["O", 0.417, 0.3227, 0.4873], ["Zr", 0.0518, 0.2457, 0.8811], ["O", 0.5323, 0.9574, 0.7459], ["O", 0.7891, 0.273, 0.5409], ["O", 0.3728, 0.9423, 0.5726], ["O", 0.2225, 0.3781, 0.6675], ["O", 0.6107, 0.9635, 0.884], ["Al", 0.8381, 0.0148, 0.6967], ["Al", 0.8356, 0.5924, 0.5343], ["O", 0.4315, 0.6758, 0.5369], ["O", 0.7098, 0.4992, 0.6631], ["O", 0.9065, 0.476, 0.5081], ["O", 0.5857, 0.5675, 0.5962], ["O", 0.9316, 0.487, 0.6473], ["O", 0.6208, 0.858, 0.5171], ["O", 0.0606, 0.8446, 0.8369], ["Al", 0.572, 0.524, 0.6485], ["Al", 0.1697, 0.5843, 0.7354], ["O", 0.4704, 0.5858, 0.9513], ["Al", 0.5127, 0.267, 0.5228], ["Zr", 0.6755, 0.969, 0.5553], ["O", 0.8232, 0.4561, 0.8547], ["O", 0.1178, 0.6842, 0.77], ["Zr", 0.2522, 0.9426, 0.5305], ["O", 0.9508, 0.7803, 0.9159], ["Zr", 0.7751, 0.8122, 0.9344], ["O", 0.266, 0.2444, 0.7755], ["Al", 0.6715, 0.7418, 0.8415], ["O", 0.4361, 0.1048, 0.7962], ["O", 0.2852, 0.5384, 0.7594], ["O", 0.7165, 0.8632, 0.8227], ["N", 0.0824, 0.6367, 0.6922], ["N", 0.5841, 0.1304, 0.5111], ["O", 0.0465, 0.4048, 0.9019], ["O", 0.0309, 0.2945, 0.6598], ["Zr", 0.5766, 0.7108, 0.5543], ["O", 0.3357, 0.19, 0.6335], ["O", 0.0594, 0.9448, 0.9443], ["Zr", 0.3531, 0.1954, 0.9178], ["Al", 0.0416, 0.7828, 0.6872], ["Zr", 0.9536, 0.6294, 0.7509], ["O", 0.7914, 0.8996, 0.6692], ["N", 0.4576, 0.3696, 0.802], ["Al", 0.0311, 0.1837, 0.6941], ["Al", 0.1162, 0.0734, 0.9363], ["N", 0.8315, 0.3402, 0.7074], ["O", 0.8176, 0.2413, 0.7773], ["Al", 0.5972, 0.38, 0.7808], ["O", 0.1174, 0.1543, 0.6129], ["Al", 0.3501, 0.4341, 0.6819], ["O", 0.5073, 0.1211, 0.9623], ["Al", 0.1642, 0.4838, 0.889], ["Al", 0.7459, 0.2284, 0.7299], ["O", 0.9328, 0.6466, 0.8107], ["Al", 0.7497, 0.9769, 0.8525], ["O", 0.1509, 0.8781, 0.6856], ["Zr", 0.2787, 0.649, 0.5643], ["N", 0.1594, 0.5523, 0.5979], ["Al", 0.632, 0.0885, 0.6534], ["O", 0.0457, 0.1956, 0.9461], ["Al", 0.8203, 0.556, 0.8172], ["O", 0.7339, 0.1197, 0.6912], ["Zr", 0.1084, 0.5082, 0.6527], ["Zr", 0.985, 0.9272, 0.8831], ["O", 0.5834, 0.4, 0.5259], ["O", 0.4033, 0.8078, 0.6924], ["O", 0.8637, 0.3645, 0.9732], ["Zr", 0.2027, 0.1134, 0.7473], ["Al", 0.0444, 0.74, 0.5175], ["O", 0.4647, 0.4198, 0.6456], ["O", 0.9677, 0.0621, 0.6818], ["O", 0.8005, 0.0335, 0.5228], ["O", 0.168, 0.1407, 0.6864], ["Al", 0.4215, 0.9691, 0.776], ["Zr", 0.5284, 0.9777, 0.9397], ["O", 0.2345, 0.3201, 0.5903], ["Al", 0.0193, 0.6563, 0.9233], ["Al", 0.2864, 0.901, 0.6993], ["Al", 0.3894, 0.6719, 0.6712], ["O", 0.6494, 0.7824, 0.7124], ["O", 0.5831, 0.8432, 0.5935], ["O", 0.9999, 0.1437, 0.5416], ["Zr", 0.6004, 0.6013, 0.9114], ["Zr", 0.2964, 0.4085, 0.7919], ["O", 0.0057, 0.3433, 0.5715], ["O", 0.4437, 0.9061, 0.8232], ["O", 0.8219, 0.9395, 0.8989], ["O", 0.8573, 0.8401, 0.9878], ["Al", 0.5038, 0.2944, 0.6212], ["O", 0.5165, 0.6132, 0.685], ["O", 0.8141, 0.8883, 0.5785], ["O", 0.3148, 0.979, 0.6544], ["O", 0.4882, 0.7085, 0.7795], ["N", 0.3971, 0.3279, 0.9529], ["O", 0.2195, 0.2464, 0.8888], ["O", 0.8115, 0.7019, 0.6426], ["O", 0.8558, 0.2575, 0.6174], ["O", 0.8441, 0.0083, 0.7488], ["O", 0.2591, 0.5024, 0.9295], ["Zr", 0.8683, 0.4295, 0.9139], ["N", 0.6977, 0.6398, 0.5172], ["Al", 0.1334, 0.1572, 0.5222], ["O", 0.9829, 0.2901, 0.824], ["O", 0.1082, 0.9457, 0.5764], ["O", 0.6812, 0.102, 0.6019], ["Al", 0.4026, 0.466, 0.9319], ["O", 0.6791, 0.9407, 0.9604], ["O", 0.2953, 0.9557, 0.7488], ["Al", 0.6513, 0.4569, 0.5686], ["O", 0.9849, 0.8706, 0.504], ["O", 0.4798, 0.2245, 0.8729], ["O", 0.636, 0.4817, 0.7461], ["O", 0.6112, 0.261, 0.7485], ["Al", 0.8807, 0.3871, 0.5501], ["O", 0.3676, 0.1292, 0.7149], ["O", 0.6981, 0.1159, 0.8423], ["O", 0.0819, 0.6528, 0.4763], ["O", 0.94, 0.6821, 0.5453], ["Zr", 0.1406, 0.7051, 0.8296], ["Al", 0.3179, 0.2047, 0.5804], ["O", 0.062, 0.478, 0.7484], ["O", 0.2515, 0.0855, 0.9535], ["O", 0.6309, 0.7248, 0.9541], ["O", 0.3954, 0.3651, 0.7239], ["N", 0.5303, 0.9804, 0.66], ["O", 0.1023, 0.6166, 0.8818], ["Al", 0.5462, 0.8845, 0.7034], ["O", 0.4514, 0.2525, 0.5719], ["N", 0.7972, 0.496, 0.577]]}, "definitions": "The barrier for holes is the channel's valence edge less the insulator's, and that for electrons is the insulator's conduction edge less the channel's. By our own rule, the glass's valence edge passes over one filled level for every 20 anions, which in oxides usually puts it 0.2 to 0.7 eV under the highest, and with nitrogen can put it further. Its conduction edge passes over up to as many empty levels that are spread over fewer than ten atoms.", "run_times": ["r²SCAN and HSE06 on the channel's crystal in our DFT code (8 atoms): 52 s on 16 vCPUs (AMD EPYC).", "melt, quench and vibrations of the glass with PET-MAD, 6 runs (118 atoms): 1,166 to 4,016 s each on 4 vCPUs (AMD EPYC, Intel Xeon).", "r²SCAN relaxation of the glass in our DFT code, 6 runs (118 atoms): 136 to 766 s each on 16 vCPUs (AMD EPYC, Intel Xeon).", "levels of the glass in our DFT code, once with HSE06 and twice with dielectric-dependent PBE0, 6 runs (118 atoms): 195 to 764 s each on 16 vCPUs (AMD EPYC, Intel Xeon).", "melt and quench of the insulator on the channel with PET-MAD, 10 runs (270 atoms): 1,027 to 1,771 s each on 16 vCPUs (AMD EPYC).", "r²SCAN relaxation of the stack in our DFT code, 10 runs (270 atoms): 375 to 849 s each on 16 vCPUs (AMD EPYC, Intel Xeon)."]}